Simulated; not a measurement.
{"formula": "CeSe2Cl2", "space_group": "C2/m", "property": "electric field gradients and quadrupole couplings", "method": {"name": "r²SCAN+rVV10", "program": "dft", "known_error": "In our tests on 74 crystals, 83 quadrupole couplings of various elements lay typically 10% from the measured ones, and within 25% four times in five, though small ones can be far off."}, "notes": ["The gradients are for atoms at rest. Vzz is the tensor's principal value of largest size. A coupling is the size of eQVzz/h, for the isotope's tabulated quadrupole moment Q (Stone, IAEA, INDC(NDS)-0833, 2021). A site's number counts its element's sites in the structure's order.", "Spin–orbit coupling is left out, which can move the gradients at and beside Ce. In our tests it moved some heavy elements' by next to nothing, and Bi's in Bi₂Se₃ by over half."], "caution": "Some of these results are doubtful; see the notes after them.", "values": {"sites": {"Ce": {"Vzz_1e21_V_per_m2": null}, "Se1": {"Vzz_1e21_V_per_m2": 46.7, "asymmetry": 0.2}, "Se2": {"Vzz_1e21_V_per_m2": 46.9, "asymmetry": 0.2}, "Cl": {"Vzz_1e21_V_per_m2": 3.49, "asymmetry": 1.0, "isotope": "35Cl", "quadrupole_coupling_size_MHz": 6.89, "highest_NQR_line_MHz": 3.98}}}, "structure": {"cell": {"a": 6.86, "b": 13.183, "c": 6.798, "beta": 113.23}, "sites": [["Ce", "4g", 0, 0.1519, 0], ["Se", "4i", 0.1482, 0, 0.3474], ["Se", "4i", 0.3431, 0, 0.1369], ["Cl", "8j", 0.2795, 0.2918, 0.2497]], "relaxed_in": "r²SCAN+rVV10", "starting_structure": "a calculated one from the Alexandria database"}, "ground_state": {"method": "r²SCAN+rVV10", "program": "dft", "energy_above_hull_meV_per_atom": 97, "magnetic_order": "none"}, "notes_on_the_results": {"notes": ["In 10²¹ V/m², Vzz comes out as −4.86 (asymmetry 0.29) at Ce. That isn't given as a value, since the f shell may be partly filled, and this calculation can't be relied on for which of its orbitals are filled.", "By Löwdin's projections, Cl's p orbital along the axis of Vzz holds 1.73 electrons, and the two across it 1.82 each on average. These counts move charge from anions to cations, so they compare only between sites with like neighbours, and to about 0.03 electron. In our tests an imbalance of under 0.2 electron followed the gradient poorly.", "Where the asymmetry is near 1, Vzz's sign and axis say little.", "The remaining notes are on the crystal's structure and ground state.", "In r²SCAN+rVV10, a gap as narrow as this crystal's is often half the real one, or less."]}, "run_times": {"this_property": ["r²SCAN+rVV10 single point with electric field gradients (10 atoms, 135 k-points): 1.8 min on 4 vCPUs (Intel Xeon).", "r²SCAN+rVV10 single point (10 atoms, 135 k-points): 94 s on 4 vCPUs (Intel Xeon).", "Together these used 13 vCPU-minutes."]}}